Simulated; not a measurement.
{"formula": "CsMgVI6", "space_group": "C2", "property": "relaxed structure and formation energy", "method": {"name": "r²SCAN+U+rVV10 (U = 1 eV on V)", "program": "our DFT code", "known_error": "On oxides and halides with a U in our tests, it missed measured formation enthalpies by 0.03 eV per atom and volumes by 2% on average. Its competing phases and elements may have used any of our builds. Put on one zero, their energies agreed within 0.13 meV per atom in nine of ten, but about one magnetic run in fifty ended in another state."}, "notes": ["A learned potential took the relaxation's first steps, and DFT finished it. No distortion of lower symmetry was looked for, except any that an order of spins or orbitals brings, so the crystal may be unstable against one.", "The values with spin–orbit coupling rest on a further run, with no atom moved and the spins started along c. All the others leave it out. In our tests on six compounds, our DFT code and VASP differed by 0.01 eV per atom on average in the coupling's effect on the formation energy.", "The hull is built from a list of measured and predicted phases of these elements, in the same method. Most of those were relaxed by a learned potential and then loosely by DFT, which in a few left the potential's cell as it was.", "The energies of the metals with a U, and of O₂, F₂ and Cl₂, each have a shift that is fitted to measured formation enthalpies.", "A label such as I1 counts that element's sites, in the structure's order.", "The crystal's structure is within 0.1 Å of space group P312.", "The formation energy is relative to bcc Cs, hcp Mg, V's fitted energy and solid I₂.", "Our list of phases has no other structure of this formula, so none was compared.", "In our tests on five chlorides and bromides, the gap in r²SCAN with a U was up to 1.5 eV too narrow.", "With spin–orbit coupling a gap in r²SCAN+U+rVV10 is usually too narrow, so it needn't be nearer the real one than the gap without.", "r²SCAN+U+rVV10 can choose the wrong magnetic order, or give one to a crystal that really has none.", "With a U, an order of the d orbitals can distort a crystal far more than it really does."], "caution": "Some of these results are doubtful; see the notes after them.", "structure": {"cell": {"a": 7.301, "b": 12.646, "c": 8.626, "beta": 90.37}, "sites": [["Cs", "2a", 0, 0, 0], ["Mg", "2b", 0, 0.3324, 0.5], ["V", "2b", 0, 0.6681, 0.5], ["I", "4c", 0.1327, 0.5052, 0.6897], ["I", "4c", 0.1727, 0.8144, 0.6884], ["I", "4c", 0.1893, 0.1778, 0.6882]], "relaxed_in": "r²SCAN+U+rVV10 (U = 1 eV on V)", "before_relaxation": {"source": "a calculated one from the Alexandria database", "space_group": "P312", "cell": {"a": 7.432, "c": 8.789}, "sites": [["Cs", "1a", 0, 0, 0], ["Mg", "1d", "1/3", "2/3", 0.5], ["V", "1f", "2/3", "1/3", 0.5], ["I", "6l", 0.3772, 0.0142, 0.3153]]}}, "values": {"formation_energy_eV_per_atom": -1.019, "energy_above_hull_meV_per_atom": 67, "band_gap_eV": 0.95, "gap_is_direct": false, "least_direct_gap_eV": 1.04, "density_g_per_cm3": 4.04, "volume_Å3_per_atom": 44.25, "magnetic_order": "ferromagnetic", "kind_of_order_is_decided_in_this_method": false, "net_moment_μB_per_formula_unit": 2.0, "formation_energy_with_spin_orbit_eV_per_atom": -1.004, "band_gap_with_spin_orbit_eV": 0.71, "dimensions_of_bonding": 3, "is_polar": false, "nearest_neighbours_Å": {"V–I": 2.76, "Mg–I": 2.89, "Cs–I": 3.77}, "neighbours": {"Cs": "6 I (2 at 3.77, 2 at 3.78 and 2 at 3.79 Å)", "Mg": "6 I (4 at 2.89 and 2 at 2.91 Å) [MgI₆ octahedron, angles 82 to 96°]", "V": "6 I (2 at 2.76 and 4 at 2.80 Å) [VI₆ octahedron, angles 85 to 96°]", "I1": "1 V at 2.80 Å, 1 Mg at 2.89 Å and 1 Cs at 3.78 Å", "I2": "1 V at 2.76 Å, 1 Mg at 2.91 Å and 1 Cs at 3.79 Å", "I3": "1 V at 2.80 Å, 1 Mg at 2.89 Å and 1 Cs at 3.77 Å"}, "lowest_mixture_of_other_formulas": [{"formula": "Mg2VI6", "space_group": "P-31m", "share_of_atoms": 0.5, "formation_energy_eV_per_atom": -1.074, "structure_is_by_analogy": true}, {"formula": "Cs3V2I9", "space_group": "P6_3/mmc", "share_of_atoms": 0.389, "formation_energy_eV_per_atom": -1.138, "structure_is_by_analogy": true}, {"formula": "CsI3", "space_group": "Pnma", "share_of_atoms": 0.111, "formation_energy_eV_per_atom": -0.954, "structure_is_from": "the Materials Project"}], "energy_above_that_mixture_meV_per_atom": 67}, "notes_on_the_results": {"notes": ["The crystal's relaxation began in space group P312 with 9 atoms in the primitive cell, and didn't keep that symmetry.", "Through its 6 I, Mg shares edges with 3 V. Through its 6 I, V shares edges with 3 Mg. That count leaves out Cs.", "The magnetic order is undecided, since the lowest states are too close to rank with confidence. The spins lie 7.3 Å or more apart and hardly couple, so they would be paramagnetic at all but the lowest temperatures.", "Occupations of the d shells' natural orbitals, out of 1 for each spin, with U = 1 eV on V: V, majority 0.99 × 2, 0.39, 0.33, 0.16 and minority 0.25, 0.24, 0.08, 0.05 × 2.", "The electrons with a U may settle in several states, and this is the lowest that a search found in this cell. The orbitals with a U have less symmetry than the starting structure, and the atoms were free to follow.", "The band gap is indirect, from Γ to the zone-boundary point k = (0, 1, 0). Both edges of the gap belong to the majority spin. The least direct gap within one spin lies at the zone-boundary point k = (0, 1, 0). Here k is in the reciprocal axes of the conventional cell."]}, "run_times": {"relaxation_and_ground_state": ["The learned potential PET-OMat, first guess at the structure, which DFT may not use (9 atoms): 10 s on 4 vCPUs (Intel Xeon).", "Our DFT code, r²SCAN+U+rVV10 single point (9 atoms, 3×3×3 k-mesh, spin-polarised): 62 s on 4 vCPUs (Intel Xeon).", "Our DFT code, r²SCAN+U+rVV10 search for the lowest filling of the orbitals, 3 runs (9 atoms, spin-polarised, light settings): from 79 s to 4.3 min (both of those: 8 k-points) on 4 vCPUs (Intel Xeon), summing to 8.4 min.", "Our DFT code, r²SCAN+U+rVV10 single point, 17 runs (9 atoms): from 20 s (24 k-points, spin-polarised) to 45 s (40 k-points, spin-polarised, light settings) on 4 vCPUs (Intel Xeon), summing to 10 min.", "Our DFT code, r²SCAN+U+rVV10 single point, 9 runs (spin-polarised): from 14 s (18 atoms, 18 k-points, light settings) to 68 s (36 atoms, 12 k-points, light settings) on 16 vCPUs (Intel Xeon), summing to 5.0 min.", "Our DFT code, r²SCAN+U+rVV10 relaxation, 6 runs (spin-polarised): from 25 s (9 atoms, 48 k-points, 2 steps) to 95 s (18 atoms, 54 k-points, 2 steps) on 16 vCPUs (Intel Xeon), summing to 5.3 min.", "Our DFT code, r²SCAN+U+rVV10 single point with band energies, 3 runs (9 atoms, spin-polarised): from 22 s (108 k-points, bands at 10 k-points) to 95 s (108 k-points, bands at 111 k-points) on 16 vCPUs (Intel Xeon), summing to 2.4 min.", "Our DFT code, r²SCAN+U+rVV10+SOC single point with band energies, 2 runs (9 atoms, 36 k-points): 51 s (bands at 11 k-points) and 1.8 min (with a search for the band edges over many further k-points) on 16 vCPUs (Intel Xeon).", "Together these used 5.4 vCPU-hours."]}}